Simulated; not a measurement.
{"material": "amorphous SiO₂/largely crystalline HfO₂ with an oxide layer of 50% Al and 50% Ca", "family": "dipole layers between amorphous silica and largely crystalline hafnia", "design": {"dopant": "Ca", "codopant": "Al", "share": 50}, "added_cations_1e14_per_cm2": {"Al": 3.63, "Ca": 3.63}, "method": "Learned potentials made this structure. NEP89 quenched the two films, and PET-MAD relaxed them, and then, with every mass set to 25 u, melted the middle of the stack at 5000 K, held it at 3200 K for 4.5 ps, cooled it to 1400 K in 9 ps and then to 100 K, and relaxed it. r²SCAN at 500 eV (PAW, Γ point, dipole correction) then relaxed it for up to 12 steps, towards 0.12 eV/Å. Atoms tagged 0 stayed where the potentials put them, and those tagged 2 moved as one body. The undoped stacks' and crystalline oxides' values were calculated beforehand in the DFT code, with the same PAW files. A threshold shift is the vacuum step of a blank, which is the same stack with a layer of HfO₂, less this stack's.", "check_against_measurements": "This method missed its check: for six elements, differences between mean shifts were 0.32 V off, where 0.25 was allowed and predicting no change gives 0.44. That supports a large change's direction, and not its size. The other quantities are unchecked. Measured with Al alone, in other stacks: +40 mV for each 10¹⁴/cm² (Suarez-Segovia et al., IEEE Electron Device Letters), and +0.12 V for 0.56 nm of its oxide (Zheng et al., IEEE Transactions on Electron Devices, 2022). No measured shift was compared for Ca.", "limits": "There is no silicon channel, gate metal or fixed charge, and the layer was put at the interface by hand. The potentials have no explicit long-range electrostatics. PET-MAD's energies favour large dipoles more than r²SCAN's do, so it probably exaggerates differences between layers. The slab's free faces can set its gap. The melt's height is fixed by an assumed volume for each oxide, which the added thickness mostly repeats.", "note": "This is one small glass. Its step scatters from glass to glass by 0.6 to 1.2 V, depending on the layer, so only the mean of many is a prediction. A state's shares are as the DFT code divides it among the atoms, and another division would give other shares.", "zero_of_the_shifts": "The blank only adds HfO₂ to HfO₂, which should shift nothing, yet its vacuum step lies 0.26 ± 0.05 V from that of the stack with no layer, for an unknown cause. So the zero of these shifts is unsure by about that much, and those from the blank were mostly more negative than the measured ones.", "threshold_shift_of_all_cells_V": {"mean": -0.407, "standard_error": 0.08, "cells": 128, "mean_from_the_stack_with_no_layer": -0.143}, "r2SCAN": {"vacuum_step_hafnia_less_silica_eV": -0.663, "slab_gap_eV": 4.439, "highest_filled_state_shares": {"O": 0.95, "Si": 0.0, "Hf": 0.04, "Al": 0.0, "Ca": 0.0}, "lowest_empty_state_shares": {"O": 0.39, "Si": 0.0, "Hf": 0.6, "Al": 0.0, "Ca": 0.0}, "threshold_shift_V": -0.253, "largest_force_left_eV_per_angstrom": 0.215, "dopants": {"Al": {"effective_coordination_number": 4.14, "oxygen_bond_angstrom": 1.786, "share_of_its_oxygens_on_Si": 0.69, "share_of_its_oxygens_on_Hf": 0.38}, "Ca": {"effective_coordination_number": 4.71, "oxygen_bond_angstrom": 2.337, "share_of_its_oxygens_on_Si": 0.71, "share_of_its_oxygens_on_Hf": 0.43}}, "Si_O_Si_bridges": 37, "oxygens_on_one_Si": 22, "O_O_bonds": 0}, "structure_from_the_learned_potentials": {"cell_angstrom": [10.5, 10.5, 29.0], "elements": "O O O O O O O O O O Si O O Si O Si O Si Si Si O O Si O Si Si O O O O O O O O O Si Si Si Si O O O O Si Si Si Si O O O O O O Si O Si Si Si O Si Si O O O Si O O O O O O O O O Hf O O Hf O O O O Hf Hf O Hf Hf O O O O O O O Hf Hf Hf O O O Hf O O O O Hf O O O O O Hf Hf O O O O Hf O O O Hf Hf O O Hf Hf O O O Hf O Hf O O Hf Hf O Hf O Hf O O O Al Al O O Ca O O O Ca O O Ca O Ca O Al Al O", "tags": "111111010110011001101100110001111110100000001100101011010100010101000000212212122222111121121111122112211112221212222211212122112222211111212211111111111111111111", "positions_angstrom": [[3.897, 6.283, 13.459], [6.242, 3.354, 14.868], [9.516, 9.931, 11.088], [1.241, 0.554, 10.248], [9.702, 4.996, 11.293], [1.832, 9.344, 15.48], [4.453, 9.65, 6.975], [10.349, 9.963, 13.624], [8.537, 1.467, 6.527], [8.294, 7.115, 10.63], [4.937, 5.754, 12.39], [7.376, 3.233, 5.214], [0.946, 4.693, 7.216], [5.065, 3.172, 13.793], [6.024, 0.283, 10.86], [6.876, 3.673, 9.137], [5.668, 2.308, 6.739], [6.43, 10.118, 15.188], [1.469, 2.146, 10.552], [7.638, 4.477, 6.255], [7.462, 4.706, 10.188], [7.044, 2.132, 9.614], [7.037, 1.801, 5.999], [3.736, 7.984, 9.034], [0.962, 0.034, 14.621], [10.384, 10.27, 9.775], [4.227, 7.091, 6.628], [0.634, 2.072, 6.807], [2.06, 8.692, 7.109], [8.837, 3.042, 13.18], [5.318, 4.176, 12.537], [4.382, 6.023, 10.845], [7.402, 8.976, 15.842], [0.17, 6.38, 15.68], [0.292, 4.795, 13.543], [10.15, 5.696, 7.239], [10.028, 3.852, 12.384], [1.544, 3.213, 7.545], [5.978, 0.838, 9.386], [6.539, 0.26, 5.622], [0.088, 8.867, 8.941], [5.784, 6.479, 8.604], [7.687, 3.846, 7.753], [4.573, 2.698, 7.865], [7.083, 7.632, 11.588], [4.889, 7.125, 9.791], [0.469, 8.68, 7.359], [9.09, 5.178, 6.114], [5.82, 8.158, 10.666], [5.279, 3.87, 8.779], [7.009, 0.39, 13.934], [10.352, 9.984, 6.583], [0.231, 2.671, 11.529], [8.575, 9.112, 16.942], [9.738, 0.863, 8.714], [9.866, 6.06, 14.227], [5.798, 6.813, 6.997], [8.781, 5.655, 10.16], [4.536, 1.378, 8.82], [9.944, 0.983, 7.113], [3.575, 8.362, 7.445], [7.667, 8.822, 12.482], [6.461, 5.6, 6.168], [3.468, 3.399, 14.244], [6.073, 9.755, 6.838], [2.742, 2.38, 11.471], [9.519, 5.755, 8.732], [6.605, 8.215, 6.686], [3.15, 3.108, 7.204], [6.627, 10.364, 8.254], [1.504, 2.949, 9.132], [10.481, 7.232, 6.842], [4.664, 1.377, 21.969], [1.015, 0.416, 18.311], [1.162, 8.098, 23.359], [1.16, 9.352, 21.775], [9.883, 7.299, 13.242], [6.411, 5.513, 22.258], [5.054, 9.237, 14.778], [1.164, 6.626, 21.971], [6.41, 4.138, 23.728], [8.158, 9.354, 21.776], [9.912, 5.515, 22.258], [4.664, 2.846, 23.36], [9.954, 8.92, 16.236], [1.164, 4.01, 19.614], [2.856, 1.461, 18.518], [3.709, 10.17, 17.794], [8.161, 6.629, 21.968], [8.521, 5.26, 17.88], [1.118, 5.362, 18.033], [1.165, 4.1, 21.779], [4.708, 2.268, 18.163], [6.38, 0.176, 19.72], [2.862, 6.549, 18.443], [1.228, 9.397, 19.599], [6.635, 1.454, 17.981], [2.914, 1.699, 23.786], [2.911, 4.14, 23.737], [2.639, 7.14, 16.316], [8.316, 4.256, 19.63], [9.907, 1.7, 23.786], [2.914, 6.95, 23.786], [6.757, 2.94, 19.358], [10.014, 5.24, 20.229], [7.949, 9.319, 19.684], [9.861, 9.953, 20.167], [6.411, 9.39, 23.734], [8.162, 1.382, 21.96], [4.662, 6.628, 21.967], [2.943, 0.095, 20.141], [9.909, 0.264, 22.259], [4.81, 3.88, 19.574], [6.41, 6.947, 23.785], [9.912, 6.95, 23.784], [4.668, 9.353, 21.774], [4.659, 4.101, 21.777], [2.911, 0.264, 22.258], [4.616, 7.866, 17.809], [6.311, 8.134, 19.874], [1.161, 1.376, 21.975], [4.6, 9.146, 19.557], [4.663, 8.098, 23.358], [1.528, 2.811, 17.826], [2.912, 9.391, 23.727], [8.162, 2.848, 23.355], [8.228, 3.459, 15.108], [9.808, 2.876, 19.189], [8.162, 4.106, 21.773], [6.416, 1.697, 23.783], [8.161, 8.098, 23.36], [9.91, 4.141, 23.73], [6.414, 0.261, 22.258], [2.753, 5.352, 20.114], [2.942, 2.851, 19.962], [3.756, 8.892, 16.265], [10.233, 1.885, 17.362], [8.384, 0.005, 17.873], [1.162, 2.85, 23.363], [5.882, 0.501, 16.414], [2.913, 5.512, 22.263], [9.907, 9.391, 23.731], [0.281, 1.082, 15.636], [1.131, 8.01, 18.159], [9.453, 8.897, 12.627], [3.028, 2.022, 13.136], [8.316, 8.042, 18.147], [6.457, 5.267, 20.116], [5.093, 9.986, 12.596], [2.981, 8.024, 19.864], [8.476, 5.41, 14.721], [6.411, 6.49, 12.501], [7.915, 1.02, 11.993], [8.084, 2.306, 16.82], [4.454, 5.222, 18.162], [6.49, 6.565, 18.21], [10.041, 3.696, 16.203], [2.49, 5.346, 14.784], [2.166, 0.711, 13.778], [10.111, 5.225, 17.078], [0.923, 7.995, 16.383], [4.786, 1.669, 13.192]]}, "structure_after_r2SCAN": {"cell_angstrom": [10.5, 10.5, 29.0], "elements": "O O O O O O O O O O Si O O Si O Si O Si Si Si O O Si O Si Si O O O O O O O O O Si Si Si Si O O O O Si Si Si Si O O O O O O Si O Si Si Si O Si Si O O O Si O O O O O O O O O Hf O O Hf O O O O Hf Hf O Hf Hf O O O O O O O Hf Hf Hf O O O Hf O O O O Hf O O O O O Hf Hf O O O O Hf O O O Hf Hf O O Hf Hf O O O Hf O Hf O O Hf Hf O Hf O Hf O O O Al Al O O Ca O O O Ca O O Ca O Ca O Al Al O", "tags": "111111010110011001101100110001111110100000001100101011010100010101000000212212122222111121121111122112211112221212222211212122112222211111212211111111111111111111", "positions_angstrom": [[3.917, 6.189, 13.471], [6.356, 3.378, 14.859], [9.494, 9.999, 11.029], [1.314, 0.509, 10.186], [9.763, 4.891, 11.158], [2.143, 9.296, 15.17], [4.453, 9.65, 6.975], [10.704, 9.877, 13.333], [8.537, 1.467, 6.527], [8.286, 7.096, 10.648], [4.991, 5.758, 12.4], [7.376, 3.233, 5.214], [0.946, 4.693, 7.216], [5.242, 3.157, 13.731], [5.935, 0.229, 10.832], [6.876, 3.673, 9.137], [5.668, 2.308, 6.739], [6.681, 9.977, 14.884], [1.617, 2.091, 10.502], [7.638, 4.477, 6.255], [7.446, 4.712, 10.185], [7.033, 2.126, 9.624], [7.037, 1.801, 5.999], [3.736, 7.984, 9.034], [1.325, -0.036, 14.287], [10.407, 10.286, 9.752], [4.227, 7.091, 6.628], [0.634, 2.072, 6.807], [2.06, 8.692, 7.109], [8.944, 3.011, 13.022], [5.453, 4.196, 12.498], [4.411, 6.042, 10.862], [7.631, 8.742, 15.448], [0.326, 6.395, 15.431], [0.434, 4.806, 13.364], [10.15, 5.696, 7.239], [10.162, 3.813, 12.28], [1.544, 3.213, 7.545], [5.978, 0.838, 9.386], [6.539, 0.26, 5.622], [0.088, 8.867, 8.941], [5.784, 6.479, 8.604], [7.687, 3.846, 7.753], [4.573, 2.698, 7.865], [7.103, 7.684, 11.616], [4.906, 7.13, 9.796], [0.469, 8.68, 7.359], [9.09, 5.178, 6.114], [5.83, 8.169, 10.667], [5.279, 3.87, 8.779], [7.493, 0.576, 14.089], [10.352, 9.984, 6.583], [0.508, 2.646, 11.575], [8.789, 8.958, 16.566], [9.738, 0.863, 8.714], [9.991, 6.066, 14.009], [5.798, 6.813, 6.997], [8.778, 5.645, 10.156], [4.536, 1.378, 8.82], [9.944, 0.983, 7.113], [3.575, 8.362, 7.445], [7.752, 8.878, 12.461], [6.461, 5.6, 6.168], [3.615, 3.282, 14.137], [6.073, 9.755, 6.838], [3.004, 2.266, 11.266], [9.519, 5.755, 8.732], [6.605, 8.215, 6.686], [3.15, 3.108, 7.204], [6.627, 10.364, 8.254], [1.504, 2.949, 9.132], [10.481, 7.232, 6.842], [4.886, 1.3, 21.572], [1.217, 0.39, 17.937], [1.384, 8.021, 22.962], [1.381, 9.275, 21.379], [9.961, 7.293, 13.016], [6.633, 5.437, 21.862], [5.316, 9.221, 14.264], [1.386, 6.55, 21.574], [6.632, 4.062, 23.332], [8.38, 9.277, 21.379], [10.133, 5.438, 21.862], [4.886, 2.77, 22.964], [10.214, 8.962, 15.911], [1.402, 3.95, 19.23], [3.089, 1.401, 18.137], [3.784, 10.034, 17.469], [8.383, 6.552, 21.572], [8.671, 5.091, 17.481], [1.351, 5.294, 17.636], [1.387, 4.024, 21.382], [4.938, 2.167, 17.741], [6.596, 0.069, 19.386], [3.086, 6.517, 18.094], [1.45, 9.361, 19.221], [6.837, 1.301, 17.63], [3.135, 1.622, 23.39], [3.133, 4.063, 23.34], [2.858, 7.13, 16.031], [8.535, 4.108, 19.253], [10.129, 1.623, 23.389], [3.135, 6.873, 23.39], [6.97, 2.785, 19.004], [10.216, 5.159, 19.814], [8.178, 9.178, 19.3], [10.076, 9.894, 19.764], [6.633, 9.313, 23.337], [8.384, 1.305, 21.563], [4.884, 6.552, 21.57], [3.169, 0.05, 19.766], [10.131, 0.187, 21.863], [5.042, 3.79, 19.179], [6.632, 6.871, 23.389], [10.133, 6.873, 23.388], [4.89, 9.276, 21.377], [4.881, 4.025, 21.381], [3.133, 0.187, 21.862], [4.879, 7.793, 17.442], [6.536, 8.025, 19.473], [1.383, 1.3, 21.579], [4.832, 9.072, 19.195], [4.885, 8.021, 22.962], [1.802, 2.78, 17.421], [3.134, 9.314, 23.331], [8.384, 2.771, 22.958], [8.37, 3.422, 14.937], [10.08, 2.791, 18.798], [8.384, 4.029, 21.376], [6.638, 1.62, 23.386], [8.383, 8.022, 22.963], [10.132, 4.065, 23.333], [6.636, 0.185, 21.861], [2.967, 5.287, 19.731], [3.18, 2.781, 19.581], [4.102, 8.862, 15.923], [10.537, 1.837, 16.966], [8.473, -0.187, 17.496], [1.384, 2.773, 22.966], [5.959, 0.033, 16.255], [3.134, 5.435, 21.866], [10.128, 9.314, 23.334], [0.753, 1.139, 15.214], [1.303, 7.936, 17.857], [9.552, 8.928, 12.516], [3.296, 1.994, 12.942], [8.619, 7.872, 17.772], [6.677, 5.152, 19.702], [4.541, 9.917, 12.266], [3.216, 7.964, 19.511], [8.62, 5.388, 14.512], [6.421, 6.559, 12.537], [7.767, 0.994, 11.981], [8.344, 2.156, 16.548], [4.645, 5.126, 17.774], [6.714, 6.452, 17.792], [10.262, 3.664, 15.875], [2.542, 5.168, 14.801], [2.586, 0.49, 13.363], [10.294, 5.194, 16.771], [1.176, 7.998, 16.084], [5.078, 1.666, 13.06]]}, "run_times": ["melt and quench of 2 cells with the learned potential PET-MAD, 64 runs (162 atoms): 1,917 to 4,628 s each on 4 vCPUs (AMD EPYC, Intel Xeon).", "r²SCAN relaxation, 128 runs (162 atoms): 103 to 1,247 s each on 16 vCPUs (AMD EPYC, Intel Xeon).", "HSE06 single point, 4 runs (162 atoms): 404 to 486 s each on 16 vCPUs (AMD EPYC)."]}